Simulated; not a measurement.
{"formula": "Ag7PbP3S12", "space_group": "P2_1/c", "property": "relaxed structure and ground state", "method": {"name": "PBE", "program": "dft", "in_general": "The crystal is relaxed with density functional theory in a plane-wave PAW code, using PBE, a GGA functional, with spin. DFT starts from a learned potential's guess (PET-MAD or PET-OMat) where that lies near the starting structure, and from the starting structure too where the guess goes far. A few collinear magnetic orders are tried wherever a moment survives, and the relaxation keeps the starting symmetry unless such an order lowers it. All this is at 0 K, for perfectly ordered crystals, without zero-point energy, spin–orbit coupling, a Hubbard U or long-range dispersion forces.", "caveats": ["Spin–orbit coupling, which is left out, may narrow this gap. In our tests on 186 insulators with lead, pooled over methods from PBE and r²SCAN to hybrids and G₀W₀, it took 0.3 eV off the gap in the median, and up to 1.4."]}, "values": {"volume_Å3_per_atom": 22.96, "density_g_per_cm3": 4.53, "formation_energy_eV_per_atom": -0.227, "band_gap_eV": 1.64, "least_direct_gap_eV": 1.64, "magnetic_order": "none"}, "structure": {"cell": {"a": 11.002, "b": 10.14, "c": 21.757, "beta": 119.51}, "sites": [["Ag", "4e", 0.0224, 0.1098, 0.4186], ["Ag", "4e", 0.0343, 0.6069, 0.57], ["Ag", "4e", 0.3108, 0.1151, 0.2389], ["Ag", "4e", 0.333, 0.6229, 0.0861], ["Ag", "4e", 0.3531, 0.6396, 0.9127], ["Ag", "4e", 0.39, 0.4977, 0.5283], ["Ag", "4e", 0.3819, 0.1029, 0.7557], ["Pb", "4e", 0.081, 0.5353, 0.295], ["P", "4e", 0.0349, 0.7457, 0.4207], ["P", "4e", 0.3163, 0.7428, 0.7316], ["P", "4e", 0.3349, 0.2478, 0.4035], ["S", "4e", 0.0786, 0.2468, 0.6884], ["S", "4e", 0.0963, 0.2503, 0.0379], ["S", "4e", 0.1204, 0.241, 0.3496], ["S", "4e", 0.1471, 0.5654, 0.4403], ["S", "4e", 0.1774, 0.5987, 0.956], ["S", "4e", 0.2025, 0.7181, 0.7836], ["S", "4e", 0.2416, 0.585, 0.1696], ["S", "4e", 0.2812, 0.5863, 0.6631], ["S", "4e", 0.384, 0.0724, 0.871], ["S", "4e", 0.412, 0.2509, 0.011], ["S", "4e", 0.4133, 0.0899, 0.3723], ["S", "4e", 0.4754, 0.2457, 0.1963]], "relaxed_in": "PBE", "starting_structure": "a measured one from the Crystallography Open Database", "before_relaxation": {"space_group": "P2_1/c", "cell": {"a": 10.74, "b": 9.899, "c": 21.078, "beta": 118.68}, "sites": [["Ag", "4e", 0.0198, 0.1054, 0.4298], ["Ag", "4e", 0.0321, 0.6089, 0.5712], ["Ag", "4e", 0.3215, 0.1099, 0.2414], ["Ag", "4e", 0.3365, 0.6953, 0.0858], ["Ag", "4e", 0.3581, 0.6426, 0.9187], ["Ag", "4e", 0.3824, 0.5097, 0.5307], ["Ag", "4e", 0.3886, 0.1053, 0.7566], ["Pb", "4e", 0.0662, 0.5434, 0.2809], ["P", "4e", 0.0272, 0.7434, 0.417], ["P", "4e", 0.3133, 0.7493, 0.732], ["P", "4e", 0.3305, 0.2486, 0.4052], ["S", "4e", 0.0863, 0.2434, 0.6935], ["S", "4e", 0.1126, 0.2418, 0.0444], ["S", "4e", 0.115, 0.2376, 0.3516], ["S", "4e", 0.1424, 0.567, 0.4332], ["S", "4e", 0.173, 0.6031, 0.9599], ["S", "4e", 0.1973, 0.7095, 0.7837], ["S", "4e", 0.2389, 0.5788, 0.1696], ["S", "4e", 0.286, 0.5947, 0.66], ["S", "4e", 0.3788, 0.0693, 0.8726], ["S", "4e", 0.4021, 0.2494, 0.0137], ["S", "4e", 0.4211, 0.092, 0.3771], ["S", "4e", 0.4795, 0.2376, 0.1927]]}}, "measured": ["The calculation began from the structure of COD 4344998 (Fan et al., Inorganic Chemistry, 2017, doi:10.1021/acs.inorgchem.6b02667)."], "notes_on_the_results": {"notes": ["Relaxed Ag₇PbP₃S₁₂: space group P2_1/c, 92 atoms in the primitive cell, 22.96 Å³ per atom, 4.53 g/cm³", "Neighbours: Ag1 and Ag3 have 4 S at 2.54 to 2.75 Å and 1 Ag at 2.94 to 2.98 Å [AgS₄ tetrahedron, angles 94 to 120°]. Ag2 has 4 S (3 at 2.47 to 2.58 and 1 at 3.36 Å) and 1 Ag at 2.98 Å [AgS₄, with angles of 78 to 135°; 1 more S at 3.62 Å]. Ag4 has 3 S at 2.50 Å [AgS₃, with angles of 115, 120 and 121°]. Ag5 has 4 S at 2.54 to 2.68 Å [AgS₄, with angles of 92 to 123°]. Ag6 has 3 S (1 at 2.49, 1 at 2.50 and 1 at 2.58 Å) and 1 Ag at 3.21 Å [AgS₃, flat, with angles of 107, 108 and 145°]. Ag7 has 5 S (3 at 2.52 to 2.58 and 2 at 3.23 to 3.25 Å) and 1 Ag at 2.94 Å [1 more S at 3.80 Å]. Pb has 5 S at 2.89 to 3.16 Å [1 more S at 3.51 Å]. P1, P2 and P3 have 4 S at 2.04 to 2.13 Å. S1 and S3 have 1 P at 2.05 to 2.07 Å, 2 Ag (1 at 2.60 to 2.63 and 1 at 3.25 to 3.36 Å) and 1 Pb at 2.95 to 3.16 Å. S2, S10 and S12 have 1 P at 2.04 to 2.06 Å and 2 Ag at 2.52 to 2.75 Å. S4 and S9 have 1 P at 2.12 to 2.13 Å, 2 Ag at 2.49 to 2.58 Å and 1 Pb at 2.89 to 3.10 Å. S5, S7 and S11 have 1 P at 2.08 to 2.11 Å and 3 Ag at 2.50 to 2.68 Å. S6 has 1 P at 2.08 Å, 1 Ag at 2.58 Å (P–S–Ag 113°) and 1 Pb at 2.90 Å. S8 has 1 P at 2.08 Å and 3 Ag (1 at 2.47, 1 at 2.54 and 1 at 3.23 Å). The shortest Ag–P distance is 3.49 Å and Ag–Pb 4.00 Å.", "DFT ends in this structure both from the starting structure and from a learned potential's guess.", "Formation energy: −0.227 eV per atom, from fcc Ag (space group Fm-3m), fcc Pb (space group Fm-3m), black P (space group Cmce; measured enthalpies usually start from red P or else from white P, which lies higher) and orthorhombic S₈ (space group Fddd).", "Magnetism: no moments survive from a start with parallel spins.", "Band gap (PBE): 1.64 eV, direct, at Γ. Spin–orbit coupling, which is left out, may narrow this gap. In our tests on 186 insulators with lead, pooled over methods from PBE and r²SCAN to hybrids and G₀W₀, it took 0.3 eV off the gap in the median, and up to 1.4."]}, "run_times": {"this_calculation": ["The learned potential PET-MAD, first guess at the structure, which DFT may not use (92 atoms): 18 s on 4 vCPUs (Intel Xeon).", "PBE single point, 3 runs (92 atoms): from 34 s (8 k-points, spin-polarised) to 68 s (24 k-points) on 16 vCPUs (AMD EPYC), summing to 2.3 min.", "PBE relaxation, 2 runs (92 atoms): 73 s (8 k-points, 10 steps) and 88 s (4 k-points, 8 steps) on 16 vCPUs (AMD EPYC).", "PBE single point with band energies, 2 runs (92 atoms, 9 k-points): 52 s (bands at 5 k-points) and 78 s (bands at 38 k-points) on 16 vCPUs (AMD EPYC).", "Together these used 1.9 vCPU-hours."]}}